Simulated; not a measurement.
{"series": "dissociative adsorption, as the site changes (reaction: GeH₄(g) → GeH₃* + H*; crystal: Si; face: (001)-2×1; cover of the other sites: H)", "what_changes": "the site", "about": "These values are gathered from the members' own records, and the series may have further members that aren't given here. A pair of members is compared in the methods that have both. The methods disagree on it if two put it in opposite orders, each by more than any stated margin, and it's otherwise too close to tell if one is within that margin. Signs are counted likewise. A percentage is null where the mean size is within the margin. Agreement between methods doesn't show that they're right.", "quantities": [{"quantity": "the barrier from the lowest earlier minimum on the surface to the saddle, in eV", "methods_and_checks": [{"for": ["at neighbouring atoms of two dimers in one row (bare Si and bare Si)"], "about": "Plane-wave PAW DFT on slabs in the DFT code, with no zero-point terms. A learned potential proposed the structures, r²SCAN+rVV10 converged them, and any other method is a single point on those. This sort of step missed our check against measurements. Against 3 measured activation energies of hydrides' and HCl's sticking on Si(001) and Ge(001), with zero-point terms added and the lowest of our mechanisms for each, r²SCAN+rVV10 was off by 0.33 eV on average (98% of their mean size), and too low in each. On the same structures the error was 0.26 eV (77%) in HSE06-D3(BJ), 0.21 eV (62%) in rev-vdW-DF2, 0.19 eV (57%) in RPBE. An apparent activation energy of sticking is only a rough measure of the saddle's energy from the gas. RPBE has no dispersion term, so can put a state that dispersion binds, as it does a large adsorbed molecule, far too high. The methods' agreement is therefore also counted without it."}, {"for": ["at the two atoms of one dimer (bare Si and bare Si)"], "about": "Plane-wave PAW DFT on slabs in the DFT code, with no zero-point terms. A learned potential proposed the structures, r²SCAN+rVV10 converged them, and any other method is a single point on those. This sort of step missed our check against measurements. Against 3 measured activation energies of hydrides' and HCl's sticking on Si(001) and Ge(001), with zero-point terms added and the lowest of our mechanisms for each, r²SCAN+rVV10 was off by 0.33 eV on average (98% of their mean size), and too low in each. On the same structures the error was 0.26 eV (77%) in HSE06-D3(BJ), 0.21 eV (62%) in rev-vdW-DF2, 0.19 eV (57%) in RPBE. An apparent activation energy of sticking is only a rough measure of the saddle's energy from the gas. RPBE has no dispersion term, so can put a state that dispersion binds, as it does a large adsorbed molecule, far too high. The methods' agreement is therefore also counted without it. A value “on a cluster” is a hybrid's on the slab, corrected to the named method on a cluster that is cut from it, and so isn't independent of that hybrid's."}], "members": [{"member": "at neighbouring atoms of two dimers in one row (bare Si and bare Si)", "note": "Its own record lists a doubt. Its saddle is very loose, or another motion's.", "r²SCAN+rVV10": 0.11, "HSE06-D3(BJ)": 0.16, "rev-vdW-DF2": 0.03, "RPBE": 0.04}, {"member": "at the two atoms of one dimer (bare Si and bare Si)", "r²SCAN+rVV10": 0.31, "CCSD(T) on a cluster": 0.42, "HSE06-D3(BJ)": 0.3, "rev-vdW-DF2": 0.35, "RPBE": 0.35, "ωB97M-V on a cluster": 0.41}], "agreement": {"margin": 0.03, "all methods but RPBE and CCSD(T) on a cluster and ωB97M-V on a cluster": {"on_each_member's_sign": {"agree": 1, "disagree": 0, "too_close_to_tell": 1}, "on_each_pair's_order": {"agree": 1, "disagree": 0}}, "all methods": {"on_each_member's_sign": {"agree": 1, "disagree": 0, "too_close_to_tell": 1}, "on_each_pair's_order": {"agree": 1, "disagree": 0}}, "HSE06-D3(BJ) against r²SCAN+rVV10": {"on_each_member's_sign": {"agree": 2, "disagree": 0}, "on_each_pair's_order": {"agree": 1, "disagree": 0}, "mean_difference": 0.02, "mean_absolute_difference_as_percent_of_the_mean_size": 14.3, "mean_absolute_difference_in_changes_between_members_as_percent_of_their_mean_size": 30.0}, "rev-vdW-DF2 against r²SCAN+rVV10": {"on_each_member's_sign": {"agree": 1, "disagree": 0, "too_close_to_tell": 1}, "on_each_pair's_order": {"agree": 1, "disagree": 0}, "mean_difference": -0.02, "mean_absolute_difference_as_percent_of_the_mean_size": 28.6, "mean_absolute_difference_in_changes_between_members_as_percent_of_their_mean_size": 60.0}, "RPBE against r²SCAN+rVV10": {"on_each_member's_sign": {"agree": 2, "disagree": 0}, "on_each_pair's_order": {"agree": 1, "disagree": 0}, "mean_difference": -0.015, "mean_absolute_difference_as_percent_of_the_mean_size": 26.2, "mean_absolute_difference_in_changes_between_members_as_percent_of_their_mean_size": 55.0}}}, {"quantity": "the largest rise on the whole way from the reactants to the products, any desorption included, in eV", "methods_and_checks": [{"for": ["at neighbouring atoms of two dimers in one row (bare Si and bare Si)"], "about": "Plane-wave PAW DFT on slabs in the DFT code, with no zero-point terms. A learned potential proposed the structures, r²SCAN+rVV10 converged them, and any other method is a single point on those. This sort of step missed our check against measurements. Against 3 measured activation energies of hydrides' and HCl's sticking on Si(001) and Ge(001), with zero-point terms added and the lowest of our mechanisms for each, r²SCAN+rVV10 was off by 0.33 eV on average (98% of their mean size), and too low in each. On the same structures the error was 0.26 eV (77%) in HSE06-D3(BJ), 0.21 eV (62%) in rev-vdW-DF2, 0.19 eV (57%) in RPBE. An apparent activation energy of sticking is only a rough measure of the saddle's energy from the gas. RPBE has no dispersion term, so can put a state that dispersion binds, as it does a large adsorbed molecule, far too high. The methods' agreement is therefore also counted without it."}, {"for": ["at the two atoms of one dimer (bare Si and bare Si)"], "about": "Plane-wave PAW DFT on slabs in the DFT code, with no zero-point terms. A learned potential proposed the structures, r²SCAN+rVV10 converged them, and any other method is a single point on those. This sort of step missed our check against measurements. Against 3 measured activation energies of hydrides' and HCl's sticking on Si(001) and Ge(001), with zero-point terms added and the lowest of our mechanisms for each, r²SCAN+rVV10 was off by 0.33 eV on average (98% of their mean size), and too low in each. On the same structures the error was 0.26 eV (77%) in HSE06-D3(BJ), 0.21 eV (62%) in rev-vdW-DF2, 0.19 eV (57%) in RPBE. An apparent activation energy of sticking is only a rough measure of the saddle's energy from the gas. RPBE has no dispersion term, so can put a state that dispersion binds, as it does a large adsorbed molecule, far too high. The methods' agreement is therefore also counted without it. A value “on a cluster” is a hybrid's on the slab, corrected to the named method on a cluster that is cut from it, and so isn't independent of that hybrid's."}], "members": [{"member": "at neighbouring atoms of two dimers in one row (bare Si and bare Si)", "note": "Its own record lists a doubt. Its saddle is very loose, or another motion's.", "r²SCAN+rVV10": 0.11, "HSE06-D3(BJ)": 0.16, "rev-vdW-DF2": 0.03, "RPBE": 0.13}, {"member": "at the two atoms of one dimer (bare Si and bare Si)", "r²SCAN+rVV10": 0.31, "CCSD(T) on a cluster": 0.42, "HSE06-D3(BJ)": 0.3, "rev-vdW-DF2": 0.35, "RPBE": 0.38, "ωB97M-V on a cluster": 0.41}], "agreement": {"margin": 0.03, "all methods but RPBE and CCSD(T) on a cluster and ωB97M-V on a cluster": {"on_each_member's_sign": {"agree": 1, "disagree": 0, "too_close_to_tell": 1}, "on_each_pair's_order": {"agree": 1, "disagree": 0}}, "all methods": {"on_each_member's_sign": {"agree": 1, "disagree": 0, "too_close_to_tell": 1}, "on_each_pair's_order": {"agree": 1, "disagree": 0}}, "HSE06-D3(BJ) against r²SCAN+rVV10": {"on_each_member's_sign": {"agree": 2, "disagree": 0}, "on_each_pair's_order": {"agree": 1, "disagree": 0}, "mean_difference": 0.02, "mean_absolute_difference_as_percent_of_the_mean_size": 14.3, "mean_absolute_difference_in_changes_between_members_as_percent_of_their_mean_size": 30.0}, "rev-vdW-DF2 against r²SCAN+rVV10": {"on_each_member's_sign": {"agree": 1, "disagree": 0, "too_close_to_tell": 1}, "on_each_pair's_order": {"agree": 1, "disagree": 0}, "mean_difference": -0.02, "mean_absolute_difference_as_percent_of_the_mean_size": 28.6, "mean_absolute_difference_in_changes_between_members_as_percent_of_their_mean_size": 60.0}, "RPBE against r²SCAN+rVV10": {"on_each_member's_sign": {"agree": 2, "disagree": 0}, "on_each_pair's_order": {"agree": 1, "disagree": 0}, "mean_difference": 0.045, "mean_absolute_difference_as_percent_of_the_mean_size": 21.4, "mean_absolute_difference_in_changes_between_members_as_percent_of_their_mean_size": 25.0}}}, {"quantity": "the saddle's energy from the gas, in eV", "methods_and_checks": [{"for": ["at neighbouring atoms of two dimers in one row (bare Si and bare Si)"], "about": "Plane-wave PAW DFT on slabs in the DFT code, with no zero-point terms. A learned potential proposed the structures, r²SCAN+rVV10 converged them, and any other method is a single point on those. This sort of step missed our check against measurements. Against 3 measured activation energies of hydrides' and HCl's sticking on Si(001) and Ge(001), with zero-point terms added and the lowest of our mechanisms for each, r²SCAN+rVV10 was off by 0.33 eV on average (98% of their mean size), and too low in each. On the same structures the error was 0.26 eV (77%) in HSE06-D3(BJ), 0.21 eV (62%) in rev-vdW-DF2, 0.19 eV (57%) in RPBE. An apparent activation energy of sticking is only a rough measure of the saddle's energy from the gas. RPBE has no dispersion term, so can put a state that dispersion binds, as it does a large adsorbed molecule, far too high. The methods' agreement is therefore also counted without it."}, {"for": ["at the two atoms of one dimer (bare Si and bare Si)"], "about": "Plane-wave PAW DFT on slabs in the DFT code, with no zero-point terms. A learned potential proposed the structures, r²SCAN+rVV10 converged them, and any other method is a single point on those. This sort of step missed our check against measurements. Against 3 measured activation energies of hydrides' and HCl's sticking on Si(001) and Ge(001), with zero-point terms added and the lowest of our mechanisms for each, r²SCAN+rVV10 was off by 0.33 eV on average (98% of their mean size), and too low in each. On the same structures the error was 0.26 eV (77%) in HSE06-D3(BJ), 0.21 eV (62%) in rev-vdW-DF2, 0.19 eV (57%) in RPBE. An apparent activation energy of sticking is only a rough measure of the saddle's energy from the gas. RPBE has no dispersion term, so can put a state that dispersion binds, as it does a large adsorbed molecule, far too high. The methods' agreement is therefore also counted without it. A value “on a cluster” is a hybrid's on the slab, corrected to the named method on a cluster that is cut from it, and so isn't independent of that hybrid's."}], "members": [{"member": "at neighbouring atoms of two dimers in one row (bare Si and bare Si)", "note": "Its own record lists a doubt. Its saddle is very loose, or another motion's.", "r²SCAN+rVV10": -0.13, "HSE06-D3(BJ)": -0.21, "rev-vdW-DF2": -0.34, "RPBE": 0.03}, {"member": "at the two atoms of one dimer (bare Si and bare Si)", "r²SCAN+rVV10": -0.02, "CCSD(T) on a cluster": 0.15, "HSE06-D3(BJ)": -0.14, "rev-vdW-DF2": 0.03, "RPBE": 0.38, "ωB97M-V on a cluster": 0.03}], "agreement": {"margin": 0.03, "all methods but RPBE and CCSD(T) on a cluster and ωB97M-V on a cluster": {"on_each_member's_sign": {"agree": 1, "disagree": 0, "too_close_to_tell": 1}, "on_each_pair's_order": {"agree": 1, "disagree": 0}}, "all methods": {"on_each_member's_sign": {"agree": 0, "disagree": 1, "too_close_to_tell": 1}, "on_each_pair's_order": {"agree": 1, "disagree": 0}}, "HSE06-D3(BJ) against r²SCAN+rVV10": {"on_each_member's_sign": {"agree": 1, "disagree": 0, "too_close_to_tell": 1}, "on_each_pair's_order": {"agree": 1, "disagree": 0}, "mean_difference": -0.1, "mean_absolute_difference_as_percent_of_the_mean_size": 133.3, "mean_absolute_difference_in_changes_between_members_as_percent_of_their_mean_size": 36.4}, "rev-vdW-DF2 against r²SCAN+rVV10": {"on_each_member's_sign": {"agree": 1, "disagree": 0, "too_close_to_tell": 1}, "on_each_pair's_order": {"agree": 1, "disagree": 0}, "mean_difference": -0.08, "mean_absolute_difference_as_percent_of_the_mean_size": 173.3, "mean_absolute_difference_in_changes_between_members_as_percent_of_their_mean_size": 236.4}, "RPBE against r²SCAN+rVV10": {"on_each_member's_sign": {"agree": 0, "disagree": 0, "too_close_to_tell": 2}, "on_each_pair's_order": {"agree": 1, "disagree": 0}, "mean_difference": 0.28, "mean_absolute_difference_as_percent_of_the_mean_size": 373.3, "mean_absolute_difference_in_changes_between_members_as_percent_of_their_mean_size": 218.2}}}, {"quantity": "the adsorption energy, in eV", "methods_and_checks": [{"for": ["at neighbouring atoms of two dimers in one row (bare Si and bare Si)"], "about": "Plane-wave PAW DFT on slabs in the DFT code, with no zero-point terms. A learned potential proposed the structures, r²SCAN+rVV10 converged them, and any other method is a single point on those. This sort of step missed our check against measurements. Against 3 measured activation energies of hydrides' and HCl's sticking on Si(001) and Ge(001), with zero-point terms added and the lowest of our mechanisms for each, r²SCAN+rVV10 was off by 0.33 eV on average (98% of their mean size), and too low in each. On the same structures the error was 0.26 eV (77%) in HSE06-D3(BJ), 0.21 eV (62%) in rev-vdW-DF2, 0.19 eV (57%) in RPBE. An apparent activation energy of sticking is only a rough measure of the saddle's energy from the gas. RPBE has no dispersion term, so can put a state that dispersion binds, as it does a large adsorbed molecule, far too high. The methods' agreement is therefore also counted without it."}, {"for": ["at the two atoms of one dimer (bare Si and bare Si)"], "about": "Plane-wave PAW DFT on slabs in the DFT code, with no zero-point terms. A learned potential proposed the structures, r²SCAN+rVV10 converged them, and any other method is a single point on those. This sort of step missed our check against measurements. Against 3 measured activation energies of hydrides' and HCl's sticking on Si(001) and Ge(001), with zero-point terms added and the lowest of our mechanisms for each, r²SCAN+rVV10 was off by 0.33 eV on average (98% of their mean size), and too low in each. On the same structures the error was 0.26 eV (77%) in HSE06-D3(BJ), 0.21 eV (62%) in rev-vdW-DF2, 0.19 eV (57%) in RPBE. An apparent activation energy of sticking is only a rough measure of the saddle's energy from the gas. RPBE has no dispersion term, so can put a state that dispersion binds, as it does a large adsorbed molecule, far too high. The methods' agreement is therefore also counted without it. A value “on a cluster” is a hybrid's on the slab, corrected to the named method on a cluster that is cut from it, and so isn't independent of that hybrid's."}], "members": [{"member": "at neighbouring atoms of two dimers in one row (bare Si and bare Si)", "note": "Its own record lists a doubt.", "r²SCAN+rVV10": -0.24, "HSE06-D3(BJ)": -0.36, "rev-vdW-DF2": -0.27, "RPBE": 0.13}, {"member": "at the two atoms of one dimer (bare Si and bare Si)", "r²SCAN+rVV10": -0.33, "CCSD(T) on a cluster": -0.27, "HSE06-D3(BJ)": -0.43, "rev-vdW-DF2": -0.32, "RPBE": 0.03, "ωB97M-V on a cluster": -0.38}], "agreement": {"margin": 0.03, "all methods but RPBE and CCSD(T) on a cluster and ωB97M-V on a cluster": {"on_each_member's_sign": {"agree": 2, "disagree": 0}, "on_each_pair's_order": {"agree": 1, "disagree": 0}}, "all methods": {"on_each_member's_sign": {"agree": 0, "disagree": 1, "too_close_to_tell": 1}, "on_each_pair's_order": {"agree": 1, "disagree": 0}}, "HSE06-D3(BJ) against r²SCAN+rVV10": {"on_each_member's_sign": {"agree": 2, "disagree": 0}, "on_each_pair's_order": {"agree": 1, "disagree": 0}, "mean_difference": -0.11, "mean_absolute_difference_as_percent_of_the_mean_size": 38.6, "mean_absolute_difference_in_changes_between_members_as_percent_of_their_mean_size": 22.2}, "rev-vdW-DF2 against r²SCAN+rVV10": {"on_each_member's_sign": {"agree": 2, "disagree": 0}, "on_each_pair's_order": {"agree": 1, "disagree": 0}, "mean_difference": -0.01, "mean_absolute_difference_as_percent_of_the_mean_size": 7.0, "mean_absolute_difference_in_changes_between_members_as_percent_of_their_mean_size": 44.4}, "RPBE against r²SCAN+rVV10": {"on_each_member's_sign": {"agree": 0, "disagree": 1, "too_close_to_tell": 1}, "on_each_pair's_order": {"agree": 1, "disagree": 0}, "mean_difference": 0.365, "mean_absolute_difference_as_percent_of_the_mean_size": 128.1, "mean_absolute_difference_in_changes_between_members_as_percent_of_their_mean_size": 11.1}}}, {"quantity": "the reaction energy, in eV", "methods_and_checks": [{"for": ["at neighbouring atoms of two dimers in one row (bare Si and bare Si)"], "about": "Plane-wave PAW DFT on slabs in the DFT code, with no zero-point terms. A learned potential proposed the structures, r²SCAN+rVV10 converged them, and any other method is a single point on those. This sort of step missed our check against measurements. Against 3 measured activation energies of hydrides' and HCl's sticking on Si(001) and Ge(001), with zero-point terms added and the lowest of our mechanisms for each, r²SCAN+rVV10 was off by 0.33 eV on average (98% of their mean size), and too low in each. On the same structures the error was 0.26 eV (77%) in HSE06-D3(BJ), 0.21 eV (62%) in rev-vdW-DF2, 0.19 eV (57%) in RPBE. An apparent activation energy of sticking is only a rough measure of the saddle's energy from the gas. RPBE has no dispersion term, so can put a state that dispersion binds, as it does a large adsorbed molecule, far too high. The methods' agreement is therefore also counted without it."}, {"for": ["at the two atoms of one dimer (bare Si and bare Si)"], "about": "Plane-wave PAW DFT on slabs in the DFT code, with no zero-point terms. A learned potential proposed the structures, r²SCAN+rVV10 converged them, and any other method is a single point on those. This sort of step missed our check against measurements. Against 3 measured activation energies of hydrides' and HCl's sticking on Si(001) and Ge(001), with zero-point terms added and the lowest of our mechanisms for each, r²SCAN+rVV10 was off by 0.33 eV on average (98% of their mean size), and too low in each. On the same structures the error was 0.26 eV (77%) in HSE06-D3(BJ), 0.21 eV (62%) in rev-vdW-DF2, 0.19 eV (57%) in RPBE. An apparent activation energy of sticking is only a rough measure of the saddle's energy from the gas. RPBE has no dispersion term, so can put a state that dispersion binds, as it does a large adsorbed molecule, far too high. The methods' agreement is therefore also counted without it. A value “on a cluster” is a hybrid's on the slab, corrected to the named method on a cluster that is cut from it, and so isn't independent of that hybrid's."}], "members": [{"member": "at neighbouring atoms of two dimers in one row (bare Si and bare Si)", "note": "Its own record lists a doubt.", "r²SCAN+rVV10": -2.61, "HSE06-D3(BJ)": -2.74, "rev-vdW-DF2": -2.59, "RPBE": -2.18}, {"member": "at the two atoms of one dimer (bare Si and bare Si)", "r²SCAN+rVV10": -2.51, "CCSD(T) on a cluster": -2.51, "HSE06-D3(BJ)": -2.59, "rev-vdW-DF2": -2.29, "RPBE": -1.92, "ωB97M-V on a cluster": -2.57}], "agreement": {"margin": 0.03, "all methods but RPBE and CCSD(T) on a cluster and ωB97M-V on a cluster": {"on_each_member's_sign": {"agree": 2, "disagree": 0}, "on_each_pair's_order": {"agree": 1, "disagree": 0}}, "all methods": {"on_each_member's_sign": {"agree": 2, "disagree": 0}, "on_each_pair's_order": {"agree": 1, "disagree": 0}}, "HSE06-D3(BJ) against r²SCAN+rVV10": {"on_each_member's_sign": {"agree": 2, "disagree": 0}, "on_each_pair's_order": {"agree": 1, "disagree": 0}, "mean_difference": -0.105, "mean_absolute_difference_as_percent_of_the_mean_size": 4.1, "mean_absolute_difference_in_changes_between_members_as_percent_of_their_mean_size": 50.0}, "rev-vdW-DF2 against r²SCAN+rVV10": {"on_each_member's_sign": {"agree": 2, "disagree": 0}, "on_each_pair's_order": {"agree": 1, "disagree": 0}, "mean_difference": 0.12, "mean_absolute_difference_as_percent_of_the_mean_size": 4.7, "mean_absolute_difference_in_changes_between_members_as_percent_of_their_mean_size": 200.0}, "RPBE against r²SCAN+rVV10": {"on_each_member's_sign": {"agree": 2, "disagree": 0}, "on_each_pair's_order": {"agree": 1, "disagree": 0}, "mean_difference": 0.51, "mean_absolute_difference_as_percent_of_the_mean_size": 19.9, "mean_absolute_difference_in_changes_between_members_as_percent_of_their_mean_size": 160.0}}}]}